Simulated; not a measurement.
{"formula": "TiW3", "space_group": "Immm", "property": "optical response and colour of a metal", "method": {"name": "r²SCAN", "program": "dft", "known_error": "In our tests on 21 metals, its reflectance near 633 nm missed the measured one by 4 percentage points in the median, but by 19 to 28 in copper, TiN and AuAl₂, and in an earlier test by 38 in VN."}, "notes": ["The spectrum is that of independent particles, without local fields or spin–orbit coupling. The free electrons' damping isn't calculated, but taken as 0.1 eV. The transitions between bands are smeared by 0.1 eV, and their lifetimes, which would smooth peaks and dips, are left out.", "A reflectance is a flat surface's at normal incidence, and the colour is that of its mirror reflection in daylight. They and ε are means over polarisations. The film is free-standing and has that mean ε, and the sunlight is AM1.5G. The sphere is far smaller than the wavelength, and a value for a range is a mean over photon energy.", "The lowest plasmon is taken as the first energy at which ε₁ rises through zero with an ε₂ under 2, or under 5 if that zero is sharp. The strongest peak of energy loss can lie far higher. Over 8 eV ε₁ often grazes zero, so the plasmon can be many eV wide, and another zero could have counted. Its energy hasn't been tested against measurement."], "structure": {"cell": {"a": 3.159, "b": 4.448, "c": 9.016}, "sites": [["Ti", "2a", 0, 0, 0], ["W", "2c", 0.5, 0.5, 0], ["W", "4j", 0.5, 0, 0.2562]], "relaxed_in": "r²SCAN", "starting_structure": "a calculated one, made by putting other elements into a structure from the Materials Project or the Crystallography Open Database and relaxing it with the learned potential PET-OMat"}, "values": {"unscreened_plasma_energy_of_free_electrons_eV": 5.76, "least_unscreened_plasma_energy_over_polarisations_eV": 4.89, "polarisation_of_plasmon_and_onset": "along a", "lowest_plasmon_eV": 15.5, "interband_onset_eV": null, "reflectance_percent": {"450 nm": 54, "550 nm": 56, "633 nm": 59, "650 nm": 60}, "permittivity_at_633_nm": {"ε1": -2.0, "ε2": 26}, "interband_ε2": {"0.5 eV": 65, "0.75 eV": 44, "1 eV": 44, "1.25 eV": 44, "1.5 eV": 35, "2 eV": 25, "3 eV": 20, "5 eV": 21}, "plasmonic_quality_−ε1/ε2_at_633_nm": 0.08, "colour_CIELAB": {"L*": 80, "a*": 1, "b*": 3, "C*": 3}, "sunlight_absorbed_by_an_opaque_piece_percent": 37, "daylight_through_a_10_nm_film_percent": 18, "width_of_hyperbolic_range_eV": 0.0, "absorption_of_a_small_sphere_in_water_um2_per_um3": {"400 to 700 nm": 11, "700 to 1350 nm": 3.8}, "mean_interband_ε2_from_800_to_2500_nm": 45}, "ground_state": {"method": "r²SCAN", "program": "dft", "energy_above_hull_meV_per_atom": 23, "magnetic_order": "none"}, "notes_on_the_results": {"notes": ["The free electrons' plasma energy is 5.76 eV (6.3 along a, 6.0 along b and 4.9 along c). The plasmon is given for light polarised along a, where the crystal conducts best. That polarisation's ε₁ first rises through zero at 2.59 eV, but with an ε₂ of 21 that is too damped to count as a plasmon. The lowest zero that is sharp, or has little loss, is the plasmon at 15.50 eV.", "Up to 8 eV, the mean ε₂ of the transitions between bands has a local peak of 21 at 5.0 eV. For light polarised along a, the ε₂ of the transitions between bands is already over 1 at 0.3 eV, the lowest energy that is looked at, so no onset is given. A clear window, in which it stays under 1 just above the plasmon, is looked for only where the plasmon lies under 5 eV.", "At 633 nm, depending on the polarisation, it reflects 61% along a, 58% along b and 59% along c, a contrast of 3 points.", "The absorption of a small sphere of it in water has no strong, clear peak between 0.5 and 5 eV, but rises to 25 μm² per μm³ by 5 eV. The sphere's plasmon needs ε₁ near −3.5 and a small ε₂.", "From 2.11 eV to 3.34 eV, ε₁ is negative for one polarisation and positive for another, and that is the widest of several such stretches. But to count as hyperbolic it has to be larger in size than ε₂ in both, and no such range is 0.05 eV wide. Within that stretch it comes nearest at 2.22 eV, where ε is −1.7 + 25i along a, 1.6 + 22i along b and 0.16 + 25i along c."]}, "run_times": {"this_property": ["r²SCAN single point with independent-particle optics (4 atoms, 960 k-points, 40 empty bands): 5.5 min on 4 vCPUs (AMD EPYC)."]}}